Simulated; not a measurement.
{"formula": "Ca2PdAu3Ga4", "space_group": "P-4m2", "property": "electric field gradients and quadrupole couplings", "method": {"name": "r²SCAN", "program": "our DFT code", "known_error": "These runs use's own PAW data, which differ from the ground state's."}, "notes": ["The gradients are for atoms at rest. Vzz is the tensor's principal value of largest size. A coupling is the size of eQVzz/h, for the isotope's tabulated quadrupole moment Q (Stone, IAEA, INDC(NDS)-0833, 2021). A site's number counts its element's sites in the structure's order.", "Spin–orbit coupling is left out, which can move the gradients at and beside Au. In our tests it moved some heavy elements' by next to nothing, and Bi's in Bi₂Se₃ by over half."], "caution": "Some of these results are doubtful; see the notes after them.", "values": {"sites": {"Ca": {"Vzz_1e21_V_per_m2": 0.93, "asymmetry": 0.06, "isotope": "43Ca", "quadrupole_coupling_size_MHz": 0.918, "highest_NQR_line_MHz": 0.197}, "Pd": {"Vzz_1e21_V_per_m2": 3.64, "asymmetry": 0.0, "isotope": "105Pd", "quadrupole_coupling_size_MHz": 58.1, "highest_NQR_line_MHz": 17.4}, "Au1": {"Vzz_1e21_V_per_m2": 7.02, "asymmetry": 0.0, "Vzz_axis": "along c", "isotope": "197Au", "quadrupole_coupling_size_MHz": 92.8, "highest_NQR_line_MHz": 46.4}, "Au2": {"Vzz_1e21_V_per_m2": -4.89, "asymmetry": 0.13, "Vzz_axis": "along c (towards a neighbouring Ga)", "isotope": "197Au", "quadrupole_coupling_size_MHz": 64.7, "highest_NQR_line_MHz": 32.4}, "Ga1": {"Vzz_1e21_V_per_m2": -3.75, "asymmetry": 0.0, "isotope": "69Ga", "quadrupole_coupling_size_MHz": 15.5, "highest_NQR_line_MHz": 7.74}, "Ga2": {"Vzz_1e21_V_per_m2": -3.78, "asymmetry": 0.0, "isotope": "69Ga", "quadrupole_coupling_size_MHz": 15.6, "highest_NQR_line_MHz": 7.81}, "Ga3": {"Vzz_1e21_V_per_m2": -2.66, "asymmetry": 0.06, "isotope": "69Ga", "quadrupole_coupling_size_MHz": 11.0, "highest_NQR_line_MHz": 5.51}}}, "structure": {"cell": {"a": 4.274, "c": 10.84}, "sites": [["Ca", "2g", 0, 0.5, 0.2488], ["Pd", "1a", 0, 0, 0], ["Au", "1b", 0.5, 0.5, 0], ["Au", "2g", 0, 0.5, 0.6398], ["Ga", "1c", 0.5, 0.5, 0.5], ["Ga", "1d", 0, 0, 0.5], ["Ga", "2g", 0, 0.5, 0.8725]], "relaxed_in": "r²SCAN", "starting_structure": "a calculated one from the Alexandria database"}, "ground_state": {"method": "r²SCAN", "program": "our DFT code", "energy_above_hull_meV_per_atom": 13, "magnetic_order": "none"}, "notes_on_the_results": {"notes": ["At Au1, a coarser mesh of k-points changes the gradient by 9%.", "By Löwdin's projections in our DFT code, Au1's d orbitals hold 9.57 electrons, and dxy + dx²−y² − (dxz + dyz)/2 − dz² is −0.01, with z along the axis of Vzz; Au2's d orbitals hold 9.56 electrons, and dxy + dx²−y² − (dxz + dyz)/2 − dz² is 0.00, with z along the axis of Vzz. These counts move charge from anions to cations, so they compare only between sites with like neighbours, and to about 0.03 electron. A positive imbalance makes Vzz more positive, but uneven p orbitals, which aren't counted, often outweigh it.", "The gradient at Pd is what is left of large parts that cancel. In our repeats of gradients over 0.3 × 10²¹ V/m² that passed our other checks, our DFT code's and VASP's sizes differed by over a quarter at 3 of 36 sites of Pd.", "The gradient at Au1 and Au2 is less sure than the known error says. Those of linear gold(I) were 11 to 38% too small, and those of square-planar gold(III) up to 1.9 mm/s off, most of all where the measured one is near zero.", "At Ca, Pd, Ga1, Ga2 and Ga3, a coarser mesh of k-points may change the gradient by up to a quarter, or by 0.04 × 10²¹ V/m² where it is small."]}, "run_times": {"this_property": ["Our DFT code, r²SCAN single point with electric field gradients (10 atoms, 1,960 k-points): 2.0 min on 4 vCPUs (Intel Xeon).", "Our DFT code, r²SCAN single point with electric field gradients on a coarser k-mesh as a check (10 atoms, 968 k-points): 83 s on 4 vCPUs (Intel Xeon).", "Our DFT code, r²SCAN single point (10 atoms, 432 k-points): 46 s on 4 vCPUs (AMD EPYC).", "Together these used 17 vCPU-minutes."]}}